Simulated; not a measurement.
{"film": "Mo", "face": "Mo(111)", "precursor": "MoH2Cp2", "co_reactants": ["O2", "H2"], "abbreviations": {"CpH": "cyclopentadiene, C5H6", "Cp": "cyclopentadienyl, C5H5"}, "about": "A calculated cycle of thermal atomic layer deposition (ALD), in growth on one face of the film itself, so it says nothing of nucleation on another material. Its values are calculated, and use a measurement only where they say so. The precursor and the process may never have been tried, and volatility wasn't calculated. * marks an adsorbed species, (g) a gas and (s) a solid. Formulas show which atoms are joined, and no multiple bonds.", "caveat": "In rev-vdW-DF2's tests of this slab with Cl, CO and an adatom, a finer k-mesh than the energies' moved an energy of adsorption by up to 0.03 eV (1.5%), a wider cell (where the site was the same) by 0.010 eV (0.6%), and more held layers by 0.06 eV (3.7%), where the percentages are of those energies' mean size.", "series": ["Thermal ALD on Mo(111) with O2 and then H2, in which the metal's precursor changes", "Thermal ALD on Mo(111) from MoH2Cp2, in which the co-reactant changes", "Thermal ALD from MoH2Cp2 and O2 and then H2, in which the film or its face changes"], "conditions": "MoH2Cp2 at 10 Pa for 2 s, then O2 at 100 Pa for 10 s, then H2 at 100 Pa for 10 s, each followed by 5 s in vacuum.", "method": {"slab": "The slab was cut from the crystal at rev-vdW-DF2's lattice (a = 3.149 Å), and is 9.7 Å thick, with its lowest 50% of atoms held. In rev-vdW-DF2 its surface energy is 8% above that of the lowest face that was tried, (110).", "dft": "Plane-wave PAW DFT in our DFT code. Each adsorbed fragment and each step was calculated alone on a slab about 11 to 14 Å wide. Learned potentials proposed poses and paths, and rev-vdW-DF2 gave the structures and the adsorbates' harmonic vibrations. r²SCAN+rVV10, optB88-vdW and RPBE are single points on those. optB88-vdW is close kin to rev-vdW-DF2, so their agreement shows little. RPBE has no dispersion, and can leave a molecule unbound on those structures, which acts as a false barrier to its landing, so its kinetics means little for bulky precursors.", "network": "The steps were listed by rule: the loss of each ligand, the scissions of small fragments, chosen transfers of H and of ligands, and the ways to volatile products. A step outside that list may be faster. A metal complex or silane that any of our cycles doses is taken only in the pose in which it lands, even where a step makes it on the face. Some have a form that is lower by 0.2 to about 2 eV, so such a step can be far too slow. A larger ligand breaks down only by the one or two routes that a rough search with the learned potential PET-MAD found easiest, and takes H in one order. That choice matters: for one Ru precursor, adding other cycles' carbon fragments cut the growth 7 to 600 times, and the precursor's own deposition thousands of times.", "rates": "Harmonic transition-state theory, on the adsorbates' own modes less a saddle's lowest, with those under 50 cm⁻¹ raised to that, and ideal gases with their full entropy. There's no tunnelling, and equivalent paths count once. Diffusion and a molecule's landing in its adsorbed state are assumed to have no barrier. An atom joins or leaves a solid, with no barrier, as a bare adatom. On a flat face a lone one usually lies well above the solid, so the last ligand may leave more easily at a real step or island. A metal atom can also do so with one of the face's O, as at a kink, and in a further run with one halogen. Either can give etching, which may or may not be real. Where DFT's layers of a compound film's own elements, or of Al or Zn, gather into islands, atoms also pass straight between those and the solids, which can speed etching as well as growth, though a step's values are a lone adatom's. Other atoms first have to leave theirs.", "simulation": "Our own mean-field rate equations, with 15 sites a nm² and nothing fitted to measurements, ran from the clean face for up to 100 cycles. Residues can go on building up for thousands, so even a growth that isn't marked as still changing may later fall, or stop. By-products never return, one with a metal, Si or B but no C or H leaves no faster than its vapour pressure in that functional allows (where it isn't also a reactant, and the calculated solids and 100 Pa of O2 can make it up; RPBE's is often many powers of ten above the others', and can give false etching), and the face keeps its structure. In a cycle, residues stay on top and block the face, and a solid that their chemical potentials favour is only noted. The precursor was also run by itself, on the steps that all its cycles on this face share, and once more with its metal's carbides, nitrides, oxides and phosphides free to grow and one atomic layer of the film within reach. Any carbon of its own can also become graphite, with no barrier, in a third such run, and in no other. In those three its own O, and its N except on a nitride, are crowded as its other fragments are. No other solid has a surface of its own, so the model can miss the growth of an oxide that ends a real window. The cycles ended sooner only where they repeated exactly, or were very slow to integrate. Any others are marked as still changing if their deposit varied by over 5% plus 0.005 atoms a nm² in the last 30, unless they swing. A swing's mean can depend on the time steps. Bare foreign adatoms that are under 1e-20 a site name no solid, unless the face also holds islands of them, or bare carbon chains.", "crowding": "A fragment's binding weakens as in DFT's layers of it, or of one with the same two or more atoms other than H, and steeply beyond the densest, which a small cell can make too sharp for a large ligand. Any other, and NH3, is raised by the layer's spreading pressure times its van der Waals footprint, and if it's volatile by at most its binding. Any attraction in DFT's layers is left out, unless single atoms gather into islands. A gas with a calculated vapour pressure counts as volatile above 1e-4 Pa, a sharp switch that can itself start or stop the growth. Only this cycle's own layers lend their curves, so another cycle on this face may crowd the same fragment differently. A molecule that may lie on top of the layer takes almost no room, so one that evaporates slowly can pile up past a layer. A metal complex's saddle is raised as its reactants are, and any other by the mean of its two sides. There are no hydrogen bonds between unlike species, so NH3 and H2O are hindered too much. In 5678 of our rev-vdW-DF2 calculations of a fragment or a saddle in a layer of another, made after this rule was chosen, the mean rise was 0.52 eV, and 0.80 eV by this rule, whose mean error was 0.50 eV (77% of the rises' mean size). 40% of those layers were of O, CO, Cl or F, and 75% on pure metals. A full layer can jam, since a step's products need their whole size in it, which can give a false lack of growth. Growth can be very sensitive to those sizes: making one residue 7% smaller cut one cycle's a hundredfold, and giving fragments that differ only in H their own sizes, in place of one, moved some onsets by over 200 K, in several functionals alike. The model also assumes that H crowds only H, that bare metal atoms crowd only each other, that a co-reactant's own O, N, halogen, Si, B, Al or Zn species crowd only each other (but for O beside a halide or oxide precursor), and that all the rest crowd each other. In DFT's layers those groups do crowd each other. The assumption stands in for a real layer's defects and for reactions on top of it, so the groups' amounts can add up to more than a real face holds. One further run has a single group. Where a layer was calculated in two cells, and its lone fragment binds more strongly in the wider one than in the narrower, that gain is left out, as is any smaller repulsion. Here an adsorbed metal atom with two or more O and nothing else is crowded as those O are, since by its footprint it would take the place of a layer of O. DFT's few cells of such oxides among O crowd them less than that, so their escape may be underestimated."}, "checks_against_measurements": ["This model missed our pass mark against published processes (70% of each outcome right, and temperatures within 50 K, better than guessing their median and 75% in order). So did an earlier version, whose cases guided its changes. It ran at its own doses, on flat faces, and is fitted to no case, but wasn't built blind to any. Growth counted, self-limited or not, at any temperature that the paper tried, unless one foreign solid stayed favoured. The figures are rev-vdW-DF2's. Its new cases are too few for a pass. Of 6 processes that grew the metal, it grew it in 3, but all of those are just old cases with one more dose. In 6 that grew an oxide or a nitride, it grew no metal, but nothing else either. For 7 precursors, its temperatures of decomposition were a mean 219 K from the published ones (42% of the absolute temperature; +162 K with its sign), or 120 K (23%; +40 K) if their carbon can become graphite, against 85 K for guessing their median. Many of the published ones are only upper bounds, and one is disputed. On the old cases, which are no test of the changes, it grew the metal in 19 of the 24 that did (RPBE in 4, and rev-vdW-DF2 in 2 if every adsorbate crowds every other), and wrongly in 3 of the 11 that didn't. It was off by 78 K (16%; +58 K) in 18 lowest reported temperatures of growth, against 47 K for guessing, and by 267 K (50%; +255 K) in 8 of decomposition, or 126 K (24%; +37 K) with graphite, against 86 K. Temperatures outside 50 to 650 °C count as those ends, and without graphite 9 of the 15 precursors didn't decompose below 650 °C. Most of the processes that grew the metal burn the ligands of Ru, Rh or Ir, and none confirms the model's growth from a chloride, or of a silicide or an aluminide.", "The model also missed our pass mark on published processes for Co, Cu, Ni, Pt, W and four nitrides, with no silicide or aluminide among them. They were listed beforehand, but the model was then changed after runs on closely related cycles, and a few weren't calculated. In rev-vdW-DF2 it grew the metal in 13 of 15 that did (7 if every adsorbate crowds every other, and 4 in RPBE), though two of those were only a Cu precursor's own decomposition. The count stayed at 13 until more of nitrogen's steps were added, which made it 14, but that came after these results had been seen, so the gain is no test. It grew the metal in just 2 of 12 more that had been set aside as poorer tests. It grew a conducting nitride in 2 of 10 that did, and only from 450 °C. Of 28 that gave an oxide, another nitride or nothing, it wrongly grew the conductor in 11 (4 with that crowding), and nothing in 14. With O₂ or O₃ as the only co-reactant, all 12 processes of Co, Cu, Ni and W really gave oxides, but it gave the metal in 7. It was off by a mean 122 K (23% of the absolute temperature; +89 K with its sign) in 11 lowest reported temperatures of growth, most of all on the nitrides, against 79 K for guessing their median. In 11 temperatures of decomposition, many only bounds and none on Cu or Ni, it was off by 264 K (51%; +264 K), or 135 K (26%; +84 K) with graphite, against 66 K. Those figures count as 650 °C the 2 that didn't grow below that, and the 7 that didn't decompose (1 with graphite).", "Against the tabulated enthalpies of 26 whole reactions of 12 precursors (halides, carbonyls and RuO₄), for each molecule of precursor, the mean absolute error was 1.57 eV (47% of the mean size) in rev-vdW-DF2, 1.59 (47%) in r²SCAN+rVV10, 1.94 (57%) in optB88-vdW and 1.76 (52%) in RPBE. Every one was too far uphill in every method, so the methods' spread doesn't show this error. VASP repeated three of them in all but RPBE, and was a further 0.05 to 0.36 eV uphill (2% to 13% of the error). In rev-vdW-DF2, 93 differences between them of over 0.3 eV (5.1 on average) were 15% off, and 95% had the right sign. So rev-vdW-DF2 missed our pass mark (0.5 eV and 15%). For 3 that burn two precursors' ligands, the mean absolute error was 5.53 eV (8.9% of the mean size) in rev-vdW-DF2, 4.46 (7.1%) in r²SCAN+rVV10, 5.67 (9.1%) in optB88-vdW and 4.88 (7.8%) in RPBE. So rev-vdW-DF2 missed our pass mark (the same).", "Against 15 barriers of small molecules on Ru, Rh, Ir and NiAl, derived from measurements (three are those of functionals that match molecular beams, one of them RPBE), the mean absolute error was 0.41 eV (46% of the mean size) in rev-vdW-DF2, 0.50 (55%) in r²SCAN+rVV10, 0.35 (39%) in optB88-vdW and 0.16 (18%) in RPBE. On average rev-vdW-DF2 put the 7 from the gas 0.56 eV (77%) too low, the 5 splittings on the surface 0.29 eV (31%) too low and the 3 recombinations 0.28 eV (22%) too high. In rev-vdW-DF2, 29 differences between them of over 0.2 eV (0.87 on average) were 58% off, and 86% had the right sign. So rev-vdW-DF2 missed our pass mark (0.2 eV and 25%, with differences under 50% off and 85% right in sign). RPBE met it. Trends between faces are barely tested. No measured case had a halogen, a precursor or a large ligand, or was on Mo or a silicide.", "Against 9 binding energies of H, O and small molecules on Ru, Rh and Ir, derived from measurements, the mean absolute error was 0.33 eV (29% of the mean size) in rev-vdW-DF2, 0.49 (43%) in r²SCAN+rVV10, 0.33 (29%) in optB88-vdW and 0.29 (25%) in RPBE. In rev-vdW-DF2, all of them were too strong. RPBE's error is mostly that of NH₃ and two alkanes, which it binds too weakly or not at all. In rev-vdW-DF2, 7 differences between them of over 0.2 eV (0.61 on average) were 25% off, and 100% had the right sign. So rev-vdW-DF2 missed our pass mark (0.2 eV and 25%, with differences under 50% off and 85% right in sign). Trends between faces are barely tested. No measured case had a halogen, a precursor or a large ligand, or was on Mo or a compound."], "this_network": {"fragments": 81, "steps": {"with a saddle": 143, "with no saddle on their lowest proposed path": 2, "with an estimated top": 5, "dropped, since a fragment of theirs falls apart by itself": 1}, "layers": 12}, "how_steps_are_given": "All are for the bare face, and count from reactants that lie apart, so crowding changes them. A rate is the constant times each reactant's coverage, and a landing's is for one site at its dose's pressure. The bonds and the prefactor are rev-vdW-DF2's, and the prefactor goes with the electronic barrier at 300 °C. The lists of fastest steps rank only scissions, chosen transfers and desorption, and not additions or most other reverse steps, which may be faster.", "cycle": {"simulation": "rev-vdW-DF2's at 350 °C", "outcome": "self-limited growth", "its last cycle's balance for each Mo atom, to two figures, without traces but with side reactions, which an endless supply of gas can make huge": "MoH2Cp2(g) + 1.8 H2(g) + 12 O2(g) → Mo(s) + 0.091 CpH(g) + 7.7 CO2(g) + 1.9 CO(g) + 7.6 H2O(g)", "route": "One closed route along that cycle's net flows, for one unit of Mo. Others run beside it, so its net reaction needn't be the balance. On balance this route takes up no H2.", "net": {"reaction": "MoH2Cp2(g) + 13 O2(g) → Mo(s) + 10 CO2(g) + 6 H2O(g)", "electronic energy, and free energy at 200, 300 and 400 °C with each gas at 1 bar, in eV": {"rev-vdW-DF2": [-55.02, -55.65, -55.89, -56.14], "r²SCAN+rVV10": [-54.51, -55.14, -55.39, -55.63], "optB88-vdW": [-55.07, -55.7, -55.94, -56.19], "RPBE": [-54.31, -54.94, -55.18, -55.43]}, "agreement": "The functionals agree on the sign at 300 °C, where they differ by up to 0.76 eV, or 1% of its mean size.", "by_other_methods": {"about": "Enthalpy at 298 K, partly from measurement. The gases and the solid's free atoms are in each method, in Gaussians, with rev-vdW-DF2's vibrations. The atoms condense by their elements' measured enthalpies of sublimation (CRC Handbook, 2000), and a compound forms from its elements in rev-vdW-DF2. It has no spin–orbit coupling, whose lowering of a heavy atom would put deposition further downhill. No rate or simulation uses it. Against the tabulated enthalpies of 12 reductions of gaseous halides and oxides by H₂, the mean absolute error was 0.46 eV (20% of the mean size) in ωB97M-V, 0.55 (23%) in ωB97M(2) and 0.35 (15%) in CCSD(T). So ωB97M-V missed our pass mark (0.5 eV and 15%). On the 26 reactions by which the slabs' methods were checked, the mean absolute error was 0.72 eV (21% of the mean size) in ωB97M-V, 0.85 (25%) in ωB97M(2) and 0.32 (9.4%) in CCSD(T). On the 3 that burn ligands, the mean absolute error was 1.68 eV (2.7% of the mean size) in ωB97M-V, 1.68 (2.7%) in ωB97M(2) and 0.32 (2.1%) in CCSD(T) (on the 1 that gave a value). No scored case had Rh or Ir.", "enthalpy_at_25_°C_eV": {"CCSD(T)": -58.4, "ωB97M-V": -57.66, "ωB97M(2)": -57.37}}}, "doses": [{"dose": "MoH2Cp2", "sum": "MoH2Cp2(g) → Mo(s) + 6 H2(g) + 5 C2*", "steps": [{"step": "MoH2Cp2(g) → MoH2Cp2*", "rev-vdW-DF2": [-5.24, 0.0, 3.7, 3.7, 3.7], "r²SCAN+rVV10": [-5.76, 0.0, 3.7, 3.7, 3.7], "optB88-vdW": [-5.02, 0.0, 3.7, 3.7, 3.7], "RPBE": [-2.78, 0.0, 3.7, 3.7, 3.7]}, {"step": "MoH2Cp2* → MoHCp2* + H*", "rev-vdW-DF2": [0.04, 0.04, 12.6, 12.9, 13.1], "r²SCAN+rVV10": [-0.02, 0.01, 13.0, 13.1, 13.1], "optB88-vdW": [-0.1, 0.02, 13.0, 13.0, 13.1], "RPBE": [-0.24, 0.01, 13.0, 13.1, 13.1], "bonds_at_the_saddle": "Mo–H 2.33 Å", "log10_prefactor": 13.2}, {"step": "MoHCp2* → MoCp2* + H*", "note": "Its lowest proposed path had no saddle. Any further barrier is the height of a pose on that path over the lowest one.", "rev-vdW-DF2": [-0.16, 0.0, 13.0, 13.1, 13.1], "r²SCAN+rVV10": [-0.16, 0.0, 13.0, 13.1, 13.1], "optB88-vdW": [-0.06, 0.0, 13.0, 12.9, 12.8], "RPBE": [0.0, 0.09, 12.1, 12.1, 12.1], "log10_prefactor": 13.1}, {"step": "MoCp2* → Mo(cyclo[CCHCHCHCH])(Cp)* + H*", "rev-vdW-DF2": [-0.33, 0.7, 7.2, 8.3, 9.1], "r²SCAN+rVV10": [-0.42, 0.77, 6.5, 7.7, 8.6], "optB88-vdW": [-0.37, 0.68, 7.4, 8.5, 9.3], "RPBE": [-0.38, 0.71, 7.1, 8.2, 9.1], "bonds_at_the_saddle": "C–H 1.73 Å", "log10_prefactor": 14.5}, {"step": "Mo(cyclo[CCHCHCHCH])(Cp)* → Mo(Cp)* + cyclo[CCHCHCHCH]*", "rev-vdW-DF2": [-0.33, 4.0, 5.5, 6.5], "r²SCAN+rVV10": [-0.34, 0.94, 3.4, 5.0, 6.2], "optB88-vdW": [-0.36, 0.93, 3.5, 5.1, 6.2], "RPBE": [-0.76, 1.05, 2.2, 4.1, 5.3], "bonds_at_the_saddle": "Mo–C 2.65 Å", "log10_prefactor": 13.3}, {"step": "Mo(Cp)* → Mo(cyclo[CCHCHCHCH])* + H*", "rev-vdW-DF2": [0.25, 1.21, 1.3, 3.3, 4.7], "r²SCAN+rVV10": [0.19, 1.29, 0.4, 2.6, 4.1], "optB88-vdW": [0.32, 1.26, 0.8, 2.8, 4.3], "RPBE": [0.67, 1.32, 0.1, 2.3, 3.9], "bonds_at_the_saddle": "C–H 1.67 Å", "log10_prefactor": 14.0}, {"step": "Mo(cyclo[CCHCHCHCH])* → Mo* + cyclo[CCHCHCHCH]*", "rev-vdW-DF2": [0.21, 0.76, 4.9, 6.3, 7.2], "r²SCAN+rVV10": [0.27, 0.83, 4.1, 5.6, 6.7], "optB88-vdW": [0.18, 0.75, 5.0, 6.3, 7.3], "RPBE": [0.13, 0.78, 4.6, 6.0, 7.0], "bonds_at_the_saddle": "Mo–C 2.76 Å", "log10_prefactor": 12.9}, {"step": "cyclo[CCHCHCHCH]* → cyclo[CCCHCHCH]* + H*", "times": "2", "rev-vdW-DF2": [-0.74, 0.36, 10.8, 11.1, 11.4], "r²SCAN+rVV10": [-0.84, 0.35, 10.9, 11.2, 11.5], "optB88-vdW": [-0.61, 0.53, 8.9, 9.6, 10.1], "RPBE": [-0.52, 0.62, 8.0, 8.9, 9.5], "bonds_at_the_saddle": "C–H 1.45 Å", "log10_prefactor": 14.3}, {"step": "cyclo[CCCHCHCH]* → CHCHCHCC*", "times": "2", "rev-vdW-DF2": [-0.28, 0.9, 4.4, 6.0, 7.1], "r²SCAN+rVV10": [-0.32, 0.9, 4.4, 6.0, 7.1], "optB88-vdW": [-0.26, 0.94, 3.9, 5.6, 6.8], "RPBE": [-0.19, 0.99, 3.4, 5.2, 6.4], "bonds_at_the_saddle": "C–C 1.89 Å", "log10_prefactor": 13.9}, {"step": "CHCHCHCC* → CCHCHCC* + H*", "times": "2", "rev-vdW-DF2": [-0.03, 0.69, 7.7, 8.7, 9.4], "r²SCAN+rVV10": [-0.03, 0.73, 7.2, 8.3, 9.1], "optB88-vdW": [0.03, 0.77, 6.8, 8.0, 8.8], "RPBE": [0.04, 0.73, 7.3, 8.3, 9.1], "bonds_at_the_saddle": "C–H 1.63 Å", "log10_prefactor": 14.8}, {"step": "CCHCHCC* → CHCC* + CHC*", "times": "2", "rev-vdW-DF2": [-0.33, 1.19, 2.0, 4.1, 5.5], "r²SCAN+rVV10": [-0.54, 1.13, 2.6, 4.6, 6.0], "optB88-vdW": [-0.25, 1.29, 0.9, 3.1, 4.7], "RPBE": [-0.26, 1.32, 0.6, 2.9, 4.5], "bonds_at_the_saddle": "C–C 1.85 Å", "log10_prefactor": 14.5}, {"step": "CHCC* → CCC* + H*", "times": "2", "rev-vdW-DF2": [0.58, 1.24, 0.6, 2.7, 4.2], "r²SCAN+rVV10": [0.55, 0.6, 2.7, 4.2], "optB88-vdW": [0.56, 1.3, -0.1, 2.2, 3.7], "RPBE": [0.61, 1.38, -0.8, 1.5, 3.2], "bonds_at_the_saddle": "C–H 1.56 Å", "log10_prefactor": 13.6}, {"step": "CCC* → C2* + C*", "times": "2", "rev-vdW-DF2": [-1.1, 0.71, 5.5, 6.8, 7.7], "r²SCAN+rVV10": [-1.14, 0.76, 5.0, 6.4, 7.4], "optB88-vdW": [-1.02, 0.68, 5.9, 7.1, 8.0], "RPBE": [-1.04, 0.64, 6.3, 7.4, 8.2], "bonds_at_the_saddle": "C–C 1.97 Å", "log10_prefactor": 13.1}, {"step": "CHC* → C2* + H*", "times": "2", "rev-vdW-DF2": [-0.3, 0.45, 9.4, 10.1, 10.6], "r²SCAN+rVV10": [-0.37, 0.44, 9.4, 10.1, 10.6], "optB88-vdW": [-0.32, 0.48, 9.1, 9.8, 10.3], "RPBE": [-0.32, 0.45, 9.3, 10.0, 10.5], "bonds_at_the_saddle": "C–H 1.50 Å", "log10_prefactor": 14.0}, {"step": "2 C* → C2*", "rev-vdW-DF2": [-0.78, 1.27, -0.8, 1.6, 3.3], "r²SCAN+rVV10": [-0.82, 1.28, -0.8, 1.6, 3.2], "optB88-vdW": [-0.76, 1.18, 0.2, 2.4, 4.0], "RPBE": [-0.76, 1.16, 0.5, 2.6, 4.2], "bonds_at_the_saddle": "C–C 3.21 Å", "log10_prefactor": 12.8}, {"step": "2 H* → H2*", "times": "6", "rev-vdW-DF2": [0.9, 1.0, 2.9, 4.7, 6.0], "r²SCAN+rVV10": [1.05, 1.12, 1.6, 3.7, 5.1], "optB88-vdW": [0.91, 1.03, 2.6, 4.5, 5.8], "RPBE": [0.9, 1.0, 2.9, 4.7, 6.0], "bonds_at_the_saddle": "H–H 1.21 Å", "log10_prefactor": 13.5}, {"step": "H2* → H2(g)", "times": "6", "rev-vdW-DF2": [0.22, 0.22, 12.4, 12.7, 12.9], "r²SCAN+rVV10": [0.3, 0.3, 11.6, 12.0, 12.3], "optB88-vdW": [0.19, 0.19, 12.8, 13.0, 13.1], "RPBE": [0.03, 0.03, 13.0, 13.1, 13.1], "log10_prefactor": 14.7}, {"step": "Mo* → Mo(s)", "reaction_energy_eV": {"rev-vdW-DF2": -0.21, "r²SCAN+rVV10": -0.24, "optB88-vdW": -0.19, "RPBE": -0.17}}]}, {"dose": "O2", "sum": "13 O2(g) + 5 C2* → 10 CO2(g) + 6 O*", "steps": [{"step": "O2(g) → 2 O*", "times": "13", "note": "No minimum was found for O2*, whose pieces stand for it.", "rev-vdW-DF2": [-7.51, 0.0, 5.2, 5.1, 5.1], "r²SCAN+rVV10": [-7.72, 0.0, 5.2, 5.1, 5.1], "optB88-vdW": [-7.55, 0.0, 5.2, 5.1, 5.1], "RPBE": [-6.36, 0.0, 5.2, 5.1, 5.1]}, {"step": "C2* + O* → CCO*", "times": "5", "rev-vdW-DF2": [1.1, 1.76, -5.7, -2.5, -0.2], "r²SCAN+rVV10": [1.18, 1.82, -6.4, -3.0, -0.7], "optB88-vdW": [1.12, 1.76, -5.7, -2.5, -0.2], "RPBE": [0.87, 1.62, -4.3, -1.2, 0.9], "bonds_at_the_saddle": "C–O 1.70 Å", "log10_prefactor": 13.0}, {"step": "CCO* → CO* + C*", "times": "5", "rev-vdW-DF2": [0.58, 0.72, 5.8, 7.1, 8.0], "r²SCAN+rVV10": [0.63, 0.75, 5.5, 6.9, 7.8], "optB88-vdW": [0.54, 0.69, 6.2, 7.4, 8.3], "RPBE": [0.52, 0.65, 6.6, 7.7, 8.6], "bonds_at_the_saddle": "C–C 2.15 Å", "log10_prefactor": 13.5}, {"step": "C* + O* → CO*", "times": "5", "rev-vdW-DF2": [0.9, 1.55, -2.9, -0.1, 1.9], "r²SCAN+rVV10": [0.99, 1.65, -4.0, -1.0, 1.2], "optB88-vdW": [0.9, 1.55, -3.0, -0.1, 1.9], "RPBE": [0.62, 1.44, -1.8, 0.8, 2.7], "bonds_at_the_saddle": "C–O 1.76 Å", "log10_prefactor": 13.5}, {"step": "CO* + O* → CO2*", "times": "10", "rev-vdW-DF2": [0.59, 1.16, 0.4, 2.6, 4.1], "r²SCAN+rVV10": [0.58, 1.12, 0.9, 2.9, 4.4], "optB88-vdW": [0.52, 1.18, 0.2, 2.4, 4.0], "RPBE": [0.25, 1.17, 0.3, 2.5, 4.0], "bonds_at_the_saddle": "O–C 1.57 Å", "log10_prefactor": 12.8}, {"step": "CO2* → CO2(g)", "times": "10", "rev-vdW-DF2": [2.0, 2.0, -4.9, -1.3, 1.3], "r²SCAN+rVV10": [2.23, 2.23, -7.4, -3.3, -0.4], "optB88-vdW": [2.03, 2.03, -5.2, -1.5, 1.1], "RPBE": [1.29, 1.29, 2.6, 5.0, 6.6], "log10_prefactor": 16.4}]}, {"dose": "H2", "sum": "6 H2(g) + 6 O* → 6 H2O(g)", "steps": [{"step": "H2(g) → H2*", "times": "6", "rev-vdW-DF2": [-0.22, 0.0, 5.8, 5.7, 5.7], "r²SCAN+rVV10": [-0.3, 0.0, 5.8, 5.7, 5.7], "optB88-vdW": [-0.19, 0.0, 5.8, 5.7, 5.6], "RPBE": [-0.03, 0.0, 4.2, 4.3, 4.4]}, {"step": "H2* → 2 H*", "times": "6", "rev-vdW-DF2": [-0.9, 0.1, 12.6, 12.6, 12.7], "r²SCAN+rVV10": [-1.05, 0.07, 12.9, 12.9, 12.9], "optB88-vdW": [-0.91, 0.12, 12.4, 12.5, 12.5], "RPBE": [-0.9, 0.1, 12.6, 12.6, 12.7], "bonds_at_the_saddle": "H–H 1.21 Å", "log10_prefactor": 13.5}, {"step": "H* + O* → OH*", "times": "12", "rev-vdW-DF2": [0.62, 1.49, -1.9, 0.8, 2.7], "r²SCAN+rVV10": [0.64, 1.62, -3.3, -0.3, 1.7], "optB88-vdW": [0.6, 1.54, -2.4, 0.4, 2.3], "RPBE": [0.4, 1.41, -1.1, 1.5, 3.3], "bonds_at_the_saddle": "O–H 1.35 Å", "log10_prefactor": 13.9}, {"step": "2 OH* → H2O* + O*", "times": "6", "rev-vdW-DF2": [0.44, 0.44, 8.8, 9.7, 10.4], "r²SCAN+rVV10": [0.56, 0.56, 7.6, 8.7, 9.5], "optB88-vdW": [0.51, 0.51, 8.1, 9.1, 9.9], "RPBE": [0.54, 0.54, 7.8, 8.9, 9.7], "bonds_at_the_saddle": "O–H 1.13 Å, H–O 1.32 Å", "log10_prefactor": 13.6}, {"step": "H2O* → H2O(g)", "times": "6", "rev-vdW-DF2": [0.77, 0.77, 7.4, 8.6, 9.5], "r²SCAN+rVV10": [6.1, 7.6, 8.6], "optB88-vdW": [0.77, 0.77, 7.4, 8.7, 9.5], "RPBE": [0.41, 0.41, 11.2, 11.8, 12.2], "log10_prefactor": 15.4}]}]}, "competing_reactions": {"fastest_steps_of_each_reactant_and_ligand": {"MoH2Cp2*": [{"step": "MoH2Cp2* → MoHCp2* + H*", "values": "as above"}, {"step": "MoH2Cp2* → MoH2(cyclo[CCHCHCHCH])(Cp)* + H*", "note": "Its top isn't a converged saddle, but is held where a learned potential's was. In DFT further bonds parted beyond its top.", "rev-vdW-DF2": [-0.31, 1.2, 3.4, 4.9], "r²SCAN+rVV10": [-0.39, 1.31, 0.6, 2.8, 4.4], "optB88-vdW": [-0.38, 1.24, 1.4, 3.5, 5.0], "RPBE": [-0.44, 1.16, 2.2, 4.2, 5.6], "log10_prefactor": 14.4}, {"step": "MoH2Cp2* + O* → MoH2(cyclo[CCHCHCHCH])(Cp)* + OH*", "note": "In DFT further bonds parted beyond its top.", "rev-vdW-DF2": [0.31, 1.28, 0.7, 2.8, 4.4], "r²SCAN+rVV10": [0.25, 1.0, 3.1, 4.5], "optB88-vdW": [0.22, 1.31, 0.3, 2.5, 4.1], "RPBE": [-0.04, 1.22, 1.2, 3.3, 4.7], "bonds_at_the_saddle": "C–H 1.42 Å, H–O 1.24 Å", "log10_prefactor": 14.1}, {"step": "MoH2Cp2* → MoH2Cp2(g)", "rev-vdW-DF2": [5.24, 5.24, -39.3, -29.4, -22.4], "r²SCAN+rVV10": [5.76, 5.76, -44.9, -34.0, -26.3], "optB88-vdW": [5.02, 5.02, -36.9, -27.4, -20.7], "RPBE": [2.78, 2.78, -13.1, -7.7, -4.0], "log10_prefactor": 16.7}], "H2*": [{"step": "H2* → H2(g)", "values": "as above"}, {"step": "H2* → 2 H*", "values": "as above"}], "(Cp)*": [{"step": "(Cp)* → cyclo[CCHCHCHCH]* + H*", "rev-vdW-DF2": [-0.03, 0.94, 4.0, 5.5, 6.6], "r²SCAN+rVV10": [-0.14, 0.99, 3.5, 5.1, 6.2], "optB88-vdW": [0.03, 1.03, 3.1, 4.8, 5.9], "RPBE": [0.1, 1.05, 2.9, 4.6, 5.8], "bonds_at_the_saddle": "C–H 1.58 Å", "log10_prefactor": 13.8}, {"step": "(Cp)* + O* → cyclo[CCHCHCHCH]* + OH*", "rev-vdW-DF2": [0.58, 1.31, 0.0, 2.2, 3.8], "r²SCAN+rVV10": [0.5, 1.4, -0.9, 1.4, 3.1], "optB88-vdW": [0.63, 1.34, -0.4, 1.9, 3.5], "RPBE": [0.5, 1.12, 2.0, 3.9, 5.2], "bonds_at_the_saddle": "C–H 1.41 Å, H–O 1.23 Å", "log10_prefactor": 13.7}]}, "the_precursor_alone": {"gases_given_off_less_taken_up_per_nm2": {"H2(g)": 8.7, "MoH2Cp2(g)": -1.5, "CpH(g)": 0.09}, "left_on_each_nm2": {"C2*": 7.2, "Mo*": 0.97}, "one_of_its_routes": "MoH2Cp2(g) → Mo(s) + 6 H2(g) + 5 C2*", "steps": [{"step": "MoH2Cp2(g) → MoH2Cp2*", "values": "as above"}, {"step": "MoH2Cp2* → MoHCp2* + H*", "values": "as above"}, {"step": "MoHCp2* → MoCp2* + H*", "values": "as above"}, {"step": "MoCp2* → Mo(Cp)* + (Cp)*", "rev-vdW-DF2": [-0.63, 0.53, 8.2, 9.1, 9.7], "r²SCAN+rVV10": [-0.63, 0.53, 8.3, 9.1, 9.7], "optB88-vdW": [-0.76, 0.55, 8.0, 8.8, 9.5], "RPBE": [-1.24, 0.59, 7.6, 8.6, 9.2], "bonds_at_the_saddle": "Mo–C 3.13 Å", "log10_prefactor": 13.7}, {"step": "Mo(Cp)* → Mo(cyclo[CCHCHCHCH])* + H*", "values": "as above"}, {"step": "Mo(cyclo[CCHCHCHCH])* → Mo* + cyclo[CCHCHCHCH]*", "values": "as above"}, {"step": "(Cp)* → cyclo[CCHCHCHCH]* + H*", "values": "as above"}, {"step": "cyclo[CCHCHCHCH]* → cyclo[CCCHCHCH]* + H*", "times": "2", "values": "as above"}, {"step": "cyclo[CCCHCHCH]* → CHCHCHCC*", "times": "2", "values": "as above"}, {"step": "CHCHCHCC* → CCHCHCC* + H*", "times": "2", "values": "as above"}, {"step": "CCHCHCC* → CHCC* + CHC*", "times": "2", "values": "as above"}, {"step": "CHCC* → CCC* + H*", "times": "2", "values": "as above"}, {"step": "CCC* → C2* + C*", "times": "2", "values": "as above"}, {"step": "CHC* → C2* + H*", "times": "2", "values": "as above"}, {"step": "2 C* → C2*", "values": "as above"}, {"step": "2 H* → H2*", "times": "6", "values": "as above"}, {"step": "H2* → H2(g)", "times": "6", "values": "as above"}, {"step": "Mo* → Mo(s)", "values": "as above"}]}, "by_thermodynamics": {"about": "Each reactant's most favourable overall reaction by itself or with the film, whatever its rate, among the calculated solids and this network's gases, by rev-vdW-DF2's free energy at 300 °C.", "MoH2Cp2": {"reaction": "19 Mo(s) + MoH2Cp2(g) → 10 Mo2C(s) + 6 H2(g)", "electronic energy, and free energy at 200, 300 and 400 °C with each gas at 1 bar, in eV": {"rev-vdW-DF2": [-7.08, -11.15, -11.71, -12.3], "r²SCAN+rVV10": [-6.01, -10.07, -10.64, -11.23], "optB88-vdW": [-6.64, -10.7, -11.27, -11.86], "RPBE": [-4.25, -8.32, -8.88, -9.47]}, "agreement": "The functionals agree on the sign at 300 °C, where they differ by up to 2.83 eV, or 27% of its mean size."}, "O2": {"reaction": "Mo(s) + O2(g) → MoO2(s)", "electronic energy, and free energy at 200, 300 and 400 °C with each gas at 1 bar, in eV": {"rev-vdW-DF2": [-6.27, -5.32, -5.13, -4.94], "r²SCAN+rVV10": [-6.48, -5.53, -5.34, -5.15], "optB88-vdW": [-6.56, -5.61, -5.42, -5.23], "RPBE": [-5.19, -4.23, -4.04, -3.86]}, "agreement": "The functionals agree on the sign at 300 °C, where they differ by up to 1.38 eV, or 28% of its mean size."}, "H2": "none"}, "decomposition_in_the_gas": {"method": "Single points in Gaussian bases in our DFT code, on PBE0-D3(BJ) structures, for the single steps that a search with the learned potential OrbMol-v2 found likeliest. Saddles have transition-state theory's rates, and bonds that break without one a ceiling, from rejoining at every collision. The rates are for 10 Pa of the vapour in 100 Pa of N2, and are forward ones alone, so less is lost where the products rejoin. Surfaces, chains and routes of several steps aren't counted, and can be far faster. Against 5 measured rates of silanes' and aluminium alkyls' eliminations at high pressure, the rates were off by a mean factor of 18.1 in ωB97M-V, 19.8 in PBE0-D3(BJ) and 86.0 in r²SCAN-D4. As free-energy barriers, in ωB97M-V, 8 differences between them of over 0.2 eV (0.68 on average) were 29% off, and 100% had the right sign. So ωB97M-V missed our pass mark (tenfold, with differences under 50% off and 85% right in sign). No transition metal's rate was checked, nor the slowing at low pressure. These rates aren't in the simulation.", "MoH2Cp2": {"fastest_at_400_°C": "MoH2Cp2 → MoCp2 + H2", "doubts": ["Some of these results are doubtful; see the notes after them."], "log10 of a ceiling on the calculated channels' forward rate per second at 200, 300 and 400 °C": {"ωB97M-V": [-1.3, 1.6, 3.7], "PBE0-D3(BJ)": [-1.9, 1.2, 3.3], "r²SCAN-D4": [-2.4, 0.8, 3.0], "ωB97M(2)": [-4.0, -0.6, 1.8]}, "notes_on_the_results": {"doubts": ["The fastest channel, MoH2Cp2 → MoCp2 + H2, needs a change of spin, so its real rate may be lower by many powers of ten.", "CCSD(T)'s barrier of MoH2Cp2 → MoCp2 + H2 isn't given, as its restricted orbitals can't hold opposed spins."]}}, "O2": {"fastest_at_400_°C": "O2 → 2 O", "log10 of a ceiling on the calculated channels' forward rate per second at 200, 300 and 400 °C": {"ωB97M-V": [-48.3, -38.7, -32.0], "PBE0-D3(BJ)": [-49.1, -39.4, -32.5], "r²SCAN-D4": [-51.4, -41.2, -34.1], "ωB97M(2)": [-47.9, -38.4, -31.7], "CCSD(T)": [-45.8, -36.6, -30.2]}}, "H2": {"fastest_at_400_°C": "H2 → 2 H", "log10 of a ceiling on the calculated channels' forward rate per second at 200, 300 and 400 °C": {"ωB97M-V": [-39.8, -31.6, -25.8], "PBE0-D3(BJ)": [-38.0, -30.1, -24.5], "r²SCAN-D4": [-39.4, -31.3, -25.6], "ωB97M(2)": [-39.8, -31.6, -25.8], "CCSD(T)": [-40.2, -31.9, -26.1]}}}}, "simulated_growth": {"about": "Simulated every 25 °C. Growth is the metal's atoms a nm² in the last cycle, and counts from 0.15. It's unlimited, as in chemical vapour deposition, if it's over 30 or if a dose of the precursor by itself still deposits over a quarter as much after 200 to 1,900 s of it, on the shared steps, which lack any traps or routes that this cycle's add. That deposit may then still be changing, by tenfold or more. What one reactant deposits otherwise is named at about that share, and etching is a net loss of the metal. Such rates assume an endless supply of gas. Self-limited growth needn't be saturated, since the cycle may clear the residues that stop a reactant by itself. A window is where growth is self-limited, the metal's share of the deposit is within 9 at.% of the film's, the precursor doesn't go on depositing with its residues, and no foreign solid is named. One is named only if it's favoured at the end of every dose (in unlimited growth, of the precursor's), among the elements and the incomplete set of compounds, nearly all binary, that were calculated. The face also has to hold over one atom a nm² of each of its foreign elements, even if only in whole ligands, so a solid may be favoured within a window too. Of several, the one that gains most for each of its atoms is named, though another may be more stable. Where the cycles swing, and no solid passes that test in all of them, one that passes it in over half of them is named. All four functionals put every checked deposition from a halide, a carbonyl or RuO4 too far uphill, by about half of its enthalpy's mean size, so a lack of growth, or etching, may be false even where they agree.", "doubt": "As the precursor lands, a ligand already lets go of much of its hold on the metal, so its binding includes that, and its first barriers aren't those of the whole molecule. Whether a search finds such a form is partly chance, and can make similar precursors' binding differ by over 2 eV. The precursor's carbon has no sink in the model's main runs, so any that stays shuts the face, and limits the growth by assumption. A lack of deposition by the precursor alone, or a window's upper end, is therefore no sign that it's stable. In the other limit, if its carbon can also become graphite with no barrier, which may be too easy, the precursor alone first goes on depositing at 125 °C in rev-vdW-DF2. Only bare C atoms and chains become graphite, so any other fragments can jam the face, and delay that by over 100 K. MoO3 leaves as fast as its vapour pressure in the model allows at 625 to 650 °C in rev-vdW-DF2; 300 to 375 °C in RPBE. That rate is an upper bound, and the pressure can be several powers of ten off, so any etching, onset or end of growth there is unsure. At 325 °C in RPBE the cycles don't settle, but swing, and their mean is given. Such swings need the model's uniform layer, and may not be real. Near or below the simulated amounts of O*, DFT's layers rebuild the face or react, so their saturation is unsure, and a real face may go on reacting. Whether rev-vdW-DF2 has a window rests on which adsorbates are assumed to crowd each other.", "rev-vdW-DF2": {"outcomes": {"50 to 250 °C": "no growth of Mo, with solid MoO2 favoured", "275 °C": "self-limited growth, with solid MoO2 favoured", "300 to 650 °C": "self-limited growth"}, "°C": [100, 150, 200, 250, 300], "Mo in a cycle": [0, 0, 0, 0, 2.4], "Mo from the precursor alone, with no sink for its carbon": [0, 0, 0, 0, 0, 0, 0], "Mo from the precursor alone, if its residues can form solids, and its carbon graphite, with no barrier": [0.029, 1.4, 15, 190, 1800, 11000, 56000], "C left in broken ligands by its first dose": [8.1, 17, 17, 16, 16, 15], "at_250_°C_where_the_cycles_give_no_growth": {"left_on_each_nm2": {"Mo*": 0.35, "MoO3*": 0.074}}}, "r²SCAN+rVV10": {"outcomes": {"50 to 250 °C": "no growth of Mo, with solid MoO2 favoured", "275 to 325 °C": "self-limited growth, with solid MoO2 favoured", "350 to 650 °C": "self-limited growth"}, "°C": [100, 150, 200, 250, 300], "Mo in a cycle": [0, 0, 0, 0, 2.3], "Mo from the precursor alone, with no sink for its carbon": [0.024, 0, 0, 0, 0, 0, 0], "Mo from the precursor alone, if its residues can form solids, and its carbon graphite, with no barrier": [0.025, 0.84, 8.5, 110, 1000, 7100, 36000], "C left in broken ligands by its first dose": [6.3, 11]}, "optB88-vdW": {"outcomes": {"50 to 250 °C": "no growth of Mo, with solid MoO2 favoured", "275 to 300 °C": "self-limited growth, with solid MoO2 favoured", "325 to 650 °C": "self-limited growth"}, "°C": [100, 150, 200, 250, 300], "Mo in a cycle": [0, 0, 0, 0, 2.4, 2.5, 1.9], "Mo from the precursor alone, with no sink for its carbon": [0.029, 0, 0, 0, 0, 0, 0], "Mo from the precursor alone, if its residues can form solids, and its carbon graphite, with no barrier": [0.027, 0.33, 460, 3400, 18000], "C left in broken ligands by its first dose": [5.4, 16, 18, 18, 17, 16, 16]}, "RPBE": {"outcomes": {"50 to 300 °C": "no growth of Mo, with solid Mo4O11 favoured", "325 °C": "self-limited growth", "350 to 650 °C": "etching"}, "°C": [100, 150, 200, 250, 300], "Mo in a cycle": [0, 0, 0, 0, -0.1, -1.3, -2.4], "Mo from the precursor alone, with no sink for its carbon": [0.0058, 0, 0, 0, 0, 0, 0], "Mo from the precursor alone, if its residues can form solids, and its carbon graphite, with no barrier": [0.025, 0.064, 2.1, 17, 160, 1100, 5000], "where_the_layer_swings_from_cycle_to_cycle_so_that_the_last_ones'_mean_is_given": "325 °C", "C left in broken ligands by its first dose": [8.6, 10, 16, 15, 15, 15], "at_300_°C_where_the_cycles_give_no_growth": {"left_on_each_nm2": {"O*": 11, "Mo*": 1.1}}}, "rev-vdW-DF2, if every adsorbate crowds every other": {"50 to 100 °C": "no growth of Mo, with solid MoO2 favoured", "125 to 425 °C": "no growth of Mo, with solid C favoured", "450 °C": "no growth of Mo, with solid MoO2 favoured", "475 to 600 °C": "self-limited growth, with solid Mo2C favoured", "625 to 650 °C": "self-limited growth"}}, "one_simulated_cycle": {"about": "Only the largest amounts are given.", "doses": [{"dose": "MoH2Cp2", "gases_given_off_less_taken_up": {"H2(g)": 9.2, "MoH2Cp2(g)": -1.6, "CO(g)": 1.4, "CpH(g)": 0.14}, "left_after_its_purge": {"C2*": 6.9, "MoO2*": 2.9, "O*": 1.3, "MoO3*": 1.0, "Mo*": 0.72}}, {"dose": "O2", "gases_given_off_less_taken_up": {"O2(g)": -20, "CO2(g)": 12, "CO(g)": 1.6}, "left_after_its_purge": {"O*": 13, "MoO3*": 3.0, "MoO2*": 0.87, "Mo*": 0.72}}, {"dose": "H2", "gases_given_off_less_taken_up": {"H2(g)": -12, "H2O(g)": 12}, "left_after_its_purge": {"MoO2*": 3.2, "O*": 1.4, "MoO3*": 1.2, "Mo*": 0.72}}]}, "simulated_window_up_to_400_°C": {"rev-vdW-DF2": "300 to 400 °C", "optB88-vdW": "325 to 400 °C", "RPBE": "325 °C", "rev-vdW-DF2, if every adsorbate crowds every other": "none", "what the precursor's own deposition leaves of each window if its carbon can also become graphite with no barrier": {"rev-vdW-DF2": "none", "optB88-vdW": "none", "RPBE": "none"}, "caveat": "Within rev-vdW-DF2's window, a long dose of the precursor by itself favours solid C. It might go on decomposing on that solid, which the model can't show, so a real window may end far lower.", "solids_within_a_cycle": "The model keeps such atoms on top, for another dose to remove, so a real film may be less pure, or that solid.", "self-limited growth, without the window's other conditions": {"rev-vdW-DF2": "275 to 400 °C", "optB88-vdW": "275 to 400 °C", "RPBE": "325 °C"}}}